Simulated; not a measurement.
{"formula": "ZrFe6Ge6", "space_group": "P6/mmm", "property": "electric field gradients and quadrupole couplings", "method": {"name": "r²SCAN", "program": "dft", "known_error": "In our tests on 74 crystals, none a known magnet or with a U, 83 quadrupole couplings lay typically 10% from the measured ones, but small ones can be far off, and in four salts with nearly degenerate d orbitals Fe's Mössbauer splittings were mostly 1.6 to 3 times too large."}, "notes": ["The gradients are for atoms at rest. Vzz is the tensor's principal value of largest size. A coupling is the size of eQVzz/h, for the isotope's tabulated quadrupole moment Q (Stone, IAEA, INDC(NDS)-0833, 2021). A site's number counts its element's sites in the structure's order.", "The gradients are those of the magnetic state, whose order, uneven filling of the orbitals or slight distortion can give a site a gradient or an asymmetry that the structure's symmetry forbids. Where it makes a site's atoms differ, the largest is given. An NQR line leaves out the hyperfine field of that order, which would split it.", "The remaining notes are on the crystal's structure and ground state.", "r²SCAN can give a metal moments that are too large, or that the real one lacks, and can choose the wrong order."], "caution": "Some of these results are doubtful; see the notes after them.", "values": {"sites": {"Zr": {"Vzz_1e21_V_per_m2": -3.37, "asymmetry": 0.0, "isotope": "91Zr", "quadrupole_coupling_size_MHz": 14.3, "highest_NQR_line_MHz": 4.3}, "Fe": {"Vzz_1e21_V_per_m2": -3.01, "asymmetry": 0.88}, "Ge1": {"Vzz_1e21_V_per_m2": -8.8, "asymmetry": 0.0, "Vzz_axis": "along c", "isotope": "73Ge", "quadrupole_coupling_size_MHz": 41.7, "highest_NQR_line_MHz": 6.95}, "Ge2": {"Vzz_1e21_V_per_m2": -16.2, "asymmetry": 0.0, "Vzz_axis": "along c", "isotope": "73Ge", "quadrupole_coupling_size_MHz": 76.6, "highest_NQR_line_MHz": 12.8}, "Ge3": {"Vzz_1e21_V_per_m2": -6.6, "asymmetry": 0.0, "Vzz_axis": "along c (along its bonds to Ge and Zr)", "isotope": "73Ge", "quadrupole_coupling_size_MHz": 31.3, "highest_NQR_line_MHz": 5.21}}}, "structure": {"cell": {"a": 5.071, "c": 8.114}, "sites": [["Zr", "1a", 0, 0, 0], ["Fe", "6i", 0.5, 0, 0.2504], ["Ge", "2c", "1/3", "2/3", 0], ["Ge", "2d", "1/3", "2/3", 0.5], ["Ge", "2e", 0, 0, 0.339]], "relaxed_in": "r²SCAN", "starting_structure": "a calculated one from the Materials Project"}, "ground_state": {"method": "r²SCAN", "program": "dft", "energy_above_hull_meV_per_atom": 0, "magnetic_order": "antiferromagnetic"}, "notes_on_the_results": {"notes": ["By Löwdin's projections, Ge1's p orbital along the axis of Vzz holds 1.19 electrons, and the two across it 1.01 each on average; Ge2's p orbital along the axis of Vzz holds 1.19 electrons, and the two across it 0.87 each on average; Ge3's p orbital along the axis of Vzz holds 1.01 electrons, and the two across it 1.00 each on average. These counts move charge from anions to cations, so they compare only between sites with like neighbours, and to about 0.03 electron. In our tests such counts followed large changes of a gradient, but not always those of about 10%.", "At Zr and Fe, a coarser mesh of k-points may change the gradient by up to a quarter, or by 0.04 × 10²¹ V/m² where it is small.", "Where the asymmetry is near 1, Vzz's sign and axis say little."]}, "run_times": {"this_property": ["r²SCAN single point with electric field gradients, 2 runs (13 atoms, spin-polarised): 33 s (600 k-points) and 37 s (1,352 k-points) on 16 vCPUs (AMD EPYC).", "r²SCAN single point (13 atoms, 600 k-points, spin-polarised): 44 s on 16 vCPUs (AMD EPYC).", "Together these used 30 vCPU-minutes."]}}